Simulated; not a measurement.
{"formula": "Zn4V2O9", "space_group": "P2_1", "property": "point defect", "of": {"defect": "Mn on Zn's site", "site": ["Zn", "2a", 0.285, 0.7031, 0.3885]}, "method": {"name": "HSE06 supercell at one k-point, with the atoms held where r²SCAN left them after a search in PBEsol, and corrected for its size", "program": "VASP 6.6.1, with our DFT code for the band gap and the permittivities, and pydefect 0.10.1 for the correction", "known_error": "Twelve levels of V to Ni in five semiconductors, none an oxide or halide, lay 0.2 eV too near the valence band on average and up to 0.75."}, "notes": ["VASP then ran HSE06 on six of the defect's structures and on the perfect cell, with the atoms held. Those are the states that were stable in r²SCAN or might become so, and the hybrid hasn't tested any other charge. The valence-band top is the perfect cell's highest level, moved by r²SCAN's step from its k-point to the true top, and the gap of 4.0 eV is HSE06's by our DFT code.", "Only the nearest neighbours are listed, so longer bonds may be left out.", "The remaining notes are on the crystal's structure and ground state.", "In our tests on thirteen oxides of pentavalent V, the gap in r²SCAN was from 13% narrower than the measured one to 30% wider, and more often wider."], "caution": "Some of these results are doubtful; see the notes after them.", "values": {"host_band_gap_eV": 3.99, "stable_charges": [3, 2, 1, 0], "transition_levels": [{"charges": "+3/+2", "above_valence_band_eV": 0.29, "below_conduction_band_eV": 3.7}, {"charges": "+2/+1", "above_valence_band_eV": 0.64, "below_conduction_band_eV": 3.35}, {"charges": "+1/0", "above_valence_band_eV": 1.77, "below_conduction_band_eV": 2.22}]}, "structure": {"cell": {"a": 9.668, "b": 8.135, "c": 10.326, "beta": 117.27}, "sites": [["Zn", "2a", 0.0635, 0, 0.2366], ["Zn", "2a", 0.0664, 0.3882, 0.2273], ["Zn", "2a", 0.1936, 0.7517, 0.0823], ["Zn", "2a", 0.2518, 0.0068, 0.7402], ["Zn", "2a", 0.2607, 0.3816, 0.7376], ["Zn", "2a", 0.285, 0.7031, 0.3885], ["Zn", "2a", 0.3976, 0.4536, 0.2069], ["Zn", "2a", 0.4403, 0.0301, 0.2824], ["V", "2a", 0.0425, 0.7037, 0.5565], ["V", "2a", 0.144, 0.1748, 0.0035], ["V", "2a", 0.3598, 0.1894, 0.5202], ["V", "2a", 0.4678, 0.6776, 0.9696], ["O", "2a", 0.0115, 0.1824, 0.0794], ["O", "2a", 0.0581, 0.878, 0.6616], ["O", "2a", 0.0796, 0.5307, 0.6683], ["O", "2a", 0.0716, 0.3144, 0.8707], ["O", "2a", 0.131, 0.1964, 0.6013], ["O", "2a", 0.1377, 0.9768, 0.9455], ["O", "2a", 0.1848, 0.718, 0.5096], ["O", "2a", 0.1863, 0.1892, 0.3658], ["O", "2a", 0.2214, 0.5411, 0.2342], ["O", "2a", 0.2591, 0.8911, 0.2555], ["O", "2a", 0.3205, 0.2277, 0.1486], ["O", "2a", 0.3456, 0.195, 0.8852], ["O", "2a", 0.3461, 0.6294, 0.0454], ["O", "2a", 0.3825, 0.3713, 0.6076], ["O", "2a", 0.3972, 0.0253, 0.6404], ["O", "2a", 0.4154, 0.8555, 0.878], ["O", "2a", 0.4482, 0.5263, 0.8454], ["O", "2a", 0.4987, 0.1765, 0.4597]], "relaxed_in": "r²SCAN", "starting_structure": "a measured one from the Crystallography Open Database"}, "ground_state": {"method": "r²SCAN", "program": "our DFT code", "energy_above_hull_meV_per_atom": 8, "magnetic_order": "none"}, "notes_on_the_results": {"notes": ["Charges from +5 to −1 were calculated, in a supercell of 120 atoms whose images lie 10.4 Å apart. There, at one mean-value k-point, away from Γ, VASP relaxed 40 defect structures with PBEsol, and then, with r²SCAN, the best at each charge that the defect held. A relaxation stops, often at its first step in the second functional, once it is predicted to gain under 4 meV more in the first or 8 meV in the second, and that gain is counted. One that runs out of steps may have up to 50 meV left. The size correction (after Kumagai and Oba) uses a static permittivity of 10.6 to 14.1 by axis. Of two sites it is on the one that is lowest at a charge of +3, by 0.81 eV in PBEsol. Its other charges were started only there, and on another site its levels may differ. Of the eight sites that Zn has, only three were calculated.", "As the Fermi level rises through the gap, the defect's charge goes from +3 to +2, then +1, then 0. (+3/+2) lies 0.29 eV above the valence-band top and 3.70 eV below the conduction-band bottom. (+2/+1) lies 0.64 eV above the valence-band top and 3.35 eV below the conduction-band bottom. (+1/0) lies 1.77 eV above the valence-band top and 2.22 eV below the conduction-band bottom. No negative state was found to be stable in the gap.", "Counting from the valence-band top, the study from r²SCAN's energies, in the same gap, has (+4/+3) at 0.42 eV; (+3/+2) at 0.79 eV; (+2/+1) at 1.16 eV; (+1/0) at 2.04 eV.", "At a charge of +3, with two unpaired electrons and 93% of the atoms' spin on one Mn, it has 4 O at 1.67 to 1.73 Å, where Zn had 4 O at 1.90 to 1.99 Å. At a charge of +2, with three unpaired electrons and 93% of the atoms' spin on one Mn, it has 4 O at 1.75 to 1.83 Å, where Zn had 4 O at 1.90 to 1.99 Å. At a charge of +1, with four unpaired electrons and 95% of the atoms' spin on one Mn, it has 4 O at 1.80 to 1.98 Å, where Zn had 4 O at 1.90 to 1.99 Å. At a charge of 0, with five unpaired electrons and 93% of the atoms' spin on one Mn, it has 4 O at 1.92 to 2.04 Å, where Zn had 4 O at 1.90 to 1.99 Å.", "At a charge of +4, HSE06 leaves a force of 1.5 eV/Å, net of any in the perfect cell, on an atom of a localised state that misses being stable by 0.14 eV, so that state might gain up to some tenths of an eV by relaxing.", "It didn't settle on every site, so a lower one may have been missed. Where Mn has a partly filled d or f shell, its levels are less sure, since its structures and spins are r²SCAN's, and a hybrid too can misplace such a shell. That near the valence-band top, and at so high a charge, (+3/+2) may not lie in the gap at all, given the error of the correction for the cell's size.", "In the study in r²SCAN, the last hole at a charge of +3 is bound hardly more deeply, if at all, than one that traps itself in the perfect crystal, which gains 0.64 eV with its self-interaction avoided. So it may belong or pass to the host, and that charge may not be stable. In such a compound of V, HSE06's gap may be too wide as well as too narrow, and the levels' depths err with it."]}, "run_times": {"this_property": ["Our DFT code, r²SCAN single point (60 atoms, 16 k-points): 45 s on 4 vCPUs (Intel Xeon 6975P-C).", "Our DFT code, HSE06 single point with band energies (60 atoms, 20 k-points, bands at 2 k-points): 34 min on 32 vCPUs (AMD EPYC).", "Our DFT code, r²SCAN single point with band energies (60 atoms, 30 k-points, bands at 4 k-points): 80 s on 4 vCPUs (AMD EPYC 9R45).", "Our DFT code, r²SCAN DFPT Γ-point phonons, permittivity and Born charges with their ground state (60 atoms, 24 k-points, further k-points of its own for the field's response): 14 min on 16 vCPUs (AMD EPYC).", "pydefect, finite-size charge corrections, 45 runs: 2 to 3 s each on 4 vCPUs, summing to 1.8 min.", "Its runs, timed or not, include those on the perfect crystal, and the semilocal search for the defect's structures."]}}